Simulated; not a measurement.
{"property": "hyperfine couplings of a paramagnetic defect, as ESR and ENDOR would see them", "host": "wurtzite GaN", "formula": "GaN", "defect": "Fe on a site of Ga next to an interstitial N", "symbol": "Fe_Ga–N_i", "charge": -1, "spin_S": "3/2", "method": "Every coupling is calculated by DFT, and not measured, in the plane-wave PAW program VASP 6.6.1 (a patched build), with the tensors as in Szász, Hornos, Marsman and Gali (Phys. Rev. B 88, 075202). Each is under its method's name: the screened hybrid HSE06; DD-PBE0, an unscreened hybrid with a share of 1/ε∞ = 0.184 of exact exchange (with ε∞ from r²SCAN in our DFT code); the meta-GGA r²SCAN; or the GGA PBEsol. With less exact exchange a trapped carrier tends to spread further. The cell has 156 sites, on r²SCAN's lattice from our DFT code, with one mean-value k-point, a cutoff of 405 eV and the PAW files Fe_pv, Ga_d_GW and N. The starting structure and the spin came from an earlier search over sites, shapes and spins, in r²SCAN and HSE06 in our DFT code. HSE06 relaxed it at that spin, aiming at forces under 0.05 eV/Å. Each method was then made self-consistent at that one structure and spin, from HSE06's orbitals. To show the one k-point's error, which is probably smaller in the hybrids, PBEsol was also run on a 2×2×2 Monkhorst–Pack mesh. The contact term includes VASP's perturbative term for the core's polarisation at Fe and N, which VASP finds with a GGA's potential in every method. It leaves out the frozen core's polarisation at Ga. No zero-field splitting is given, since this method can't give one for spins on heavier atoms or on separate anions. The calculation is scalar-relativistic, with no spin–orbit coupling, and so has no g shift and no orbital term. It has no vibrations either. Nuclear spins, moments and abundances are from EasySpin's table, after Stone (IAEA INDC(NDS)-0658 and 0650).", "lab_check": "For transition-metal guests' own nuclei, the method missed its check against 28 measured couplings: HSE06's median error in a coupling's size was 39%, with 8 within 30%. DD-PBE0's was 39%, r²SCAN's 51% and PBEsol's 48%. Even the 16 d³ and d⁵ ions of V to Fe, which have little orbital moment, were all too small in size in HSE06, by 30 to 57%. The 5 d⁷ and d⁸ ions of Co, Ni and Cu, whose orbital term is left out, were all too large, by 15 to 216%. For nuclei other than transition-metal guests' own, the method passed its check against 73 measured couplings of 45 centres: HSE06's median error in a coupling's size was 7%, with 65 within 30%. DD-PBE0's was 7%, r²SCAN's 10% and PBEsol's 19%. HSE06's median error in 16 measured quadrupole couplings' sizes was 8%, and 58 of 71 centres had the point group of their source's model. Signs weren't checked, and many of the measured values were read from abstracts or from others' tables. Another 8 measured centres have no finished calculation.", "known_error": "In tests in HSE06 on a few centres, the largest coupling of the atom with the most spin changed by up to 7% in a cell twice as large (5 centres, in SiC, AlN, Si₃N₄ and HfO₂), by up to 3% with a higher cutoff and finer grids (9 centres), and by under 1% when relaxed further (10). In the first two of those tests, weaker couplings changed by up to 11% and 6%. All of those were at the Γ point. For five more centres in smaller cells of InGaZnO₄, In₂O₃ and ZnO, three of them at a mean-value point, the higher cutoff and finer grids changed none by over 4%. In narrower gaps the spin reaches further, and the errors are larger: for Se⁺ in Si, in PBEsol, 512 sites on a mesh changed the nearest Si's coupling by about 20%, and a weaker one by over a factor of two. Each PAW file was tested on a few small radicals or free ions, against all-electron X2C in PySCF in the same functional, with the coupling's operator by our own code. Each isotope below has VASP's error in a for the worst test with s-like spin, and for the worst with pure p or d spin, whose a comes from polarisation alone, where there was such a test. Those errors are percentages of the all-electron HSE06 value, and a positive one lies on the side away from zero. With p or d spin, much of r²SCAN's and PBEsol's difference from HSE06 in a is this error in the core's treatment, so b and the atoms' spins compare the functionals more fairly. The field gradients weren't tested in that way. Quadrupole couplings of B, Zn, Ga, Ge and In may be somewhat off. Searching 61 defects again, with three times the random moves, found a lower state at 7 of their 183 stable charges (4%).", "definitions": "Couplings are for H = S·A·I, with the state's whole spin S, and include the sign of the isotope's magnetic moment. The isotropic part a is the contact term. The axial part b is half of the dipolar principal value of largest size, so an axial tensor has a + 2b along its axis and a − b across it. At g = 2, 28.0 MHz splits a line by 1 mT. Vzz is the electric field gradient's principal value of largest size, and η is |Vxx − Vyy|/|Vzz|. In the methods other than HSE06, b and Vzz are from the principal values whose axes lie nearest to HSE06's. An atom's spin is the net spin, in electrons, of all the space that is nearer to it than to any other atom, so a vacancy's is shared among its neighbours. The parts by angular momentum are those within its PAW sphere, which misses much of a diffuse orbital and can take in some of a neighbour's. Places are in Å from the defect's middle. They and the axes are in the Cartesian frame of the primitive cell below. A small v is a vacancy.", "notes": ["Spin lies in the d shell of Fe. Except in high-spin d⁵ and octahedral d³, the missing orbital term can change its couplings by up to a factor of three, or even their sign."], "structure_in_HSE06": {"in_words": "One Fe lies on a 4-fold site of Ga, with 5 N at 1.91 to 2.10 Å. One N lies 0.75 Å from a 4-fold site of N, with 1 N at 1.39 Å, 2 Ga at 1.86 to 2.03 Å and 1 Fe at 1.91 Å. Those two atoms are 1.91 Å apart. Of the host's other atoms, these have drawn apart: Ga–N from 1.95 to 2.91 Å.", "atoms_as_element_x_y_z_spin": ["N -0.69 0.54 -0.23 -0.14", "Fe 0.00 -1.09 0.47 3.07", "N 0.69 0.54 -0.24 -0.14", "Ga -1.80 1.74 0.66 0.00", "N -1.68 -2.06 -0.06 0.03", "N 1.68 -2.06 -0.06 0.03", "Ga 0.00 0.72 -2.14 0.00", "N 0.00 -1.07 2.57 0.07", "N -3.33 0.78 -0.04 0.00"]}, "spin_on_all_atoms_by_element": {"HSE06": {"Fe": 3.07, "Ga": 0.05, "N": -0.12}, "DD-PBE0": {"Fe": 2.96, "Ga": 0.06, "N": -0.02}, "r²SCAN": {"Fe": 2.86, "Ga": 0.07, "N": 0.08}, "PBEsol": {"Fe": 2.66, "Ga": 0.09, "N": 0.25}, "PBEsol on the mesh": {"Fe": 2.66, "Ga": 0.09, "N": 0.25}}, "isotopes": {"⁵⁷Fe": {"I": "1/2", "γ/2π_MHz/T": 1.379, "natural_abundance_percent": 2.119, "tests_on_radicals": {"with pure d spin": {"all_electron_a_in_HSE06_MHz": -40.0, "VASP's_error_percent": {"HSE06": -3, "r²SCAN": 23, "PBEsol": 2}}}}, "¹⁴N": {"I": "1", "γ/2π_MHz/T": 3.078, "Q_barn": 0.02044, "natural_abundance_percent": 99.632, "tests_on_radicals": {"with s-like spin": {"all_electron_a_in_HSE06_MHz": 127, "VASP's_error_percent": {"HSE06": 2, "r²SCAN": 13, "PBEsol": 5}}, "with pure p spin": {"all_electron_a_in_HSE06_MHz": 26.2, "VASP's_error_percent": {"HSE06": 6, "r²SCAN": 67, "PBEsol": 22}}, "VASP's_error_in_b_in_HSE06_percent": 3}}, "⁶⁹Ga": {"I": "3/2", "γ/2π_MHz/T": 10.248, "Q_barn": 0.171, "natural_abundance_percent": 60.108, "tests_on_radicals": {"with s-like spin": {"all_electron_a_in_HSE06_MHz": 1783, "VASP's_error_percent": {"HSE06": -1, "r²SCAN": -3, "PBEsol": 0}}, "with pure p spin": {"all_electron_a_in_HSE06_MHz": -310, "VASP's_error_percent": {"HSE06": 22, "r²SCAN": 31, "PBEsol": 5}}, "VASP's_error_in_b_in_HSE06_percent": -2}}}, "about_the_shells": "No symmetry was imposed on the runs. The approximate point group has those of the crystal's operations that keep the nearby atoms within 0.07 Å (0.2 Å in a flexible network, if its bonds match), and the main spins and their couplings within 15%, in HSE06 or on a mesh if one was run. Spins and tensors are averaged over it, since the supercell and its k-point often have less symmetry than the defect. Where they split like nuclei by more than that, the group found is too low. A shell is the nuclei of one element that lie about as far from the defect's middle and whose principal values match within about 5% of the largest, by symmetry or by chance. Its values are their mean, and its place, neighbours and axis are those of one of them. Only the defect's own atoms, those with the most spin and the most strongly coupled are given, and none that lies nearly as close to the defect's image in the next cell. The values are for one frozen structure, whose spin can be gathered on fewer atoms than ESR finds. A real centre that hops or tunnels between like distortions shows their average, and one on another of the host's sites may differ.", "approximate_point_group": "Cs", "shells": [{"nucleus": "⁵⁷Fe", "count": 1, "role": "the defect's own and the one with the most spin in HSE06", "place_Å": "0.00 -1.09 0.47", "neighbours": "5 N at 1.91 to 2.10 Å", "spin_on_each_atom": {"HSE06": 3.069, "DD-PBE0": 2.963, "r²SCAN": 2.856, "PBEsol": 2.659, "PBEsol on the mesh": 2.656}, "spin_in_its_sphere_in_HSE06": {"s": 0.02, "p": 0.057, "d": 2.922}, "isotropic_a_MHz": {"HSE06": -14.4, "DD-PBE0": -13.9, "r²SCAN": -10.7, "PBEsol": -11.8, "PBEsol on the mesh": -11.7}, "core's_part_of_a_in_HSE06_MHz": -33.0, "axial_b_MHz": {"HSE06": -7.47, "DD-PBE0": -7.36, "r²SCAN": -6.53, "PBEsol": -6.65, "PBEsol on the mesh": -6.69}, "principal_values_in_HSE06_MHz": [-29.3, -10.8, -3.06], "axis_of_b_in_HSE06": "0.00 0.94 0.33"}, {"nucleus": "¹⁴N", "count": 2, "role": "the defect's own", "place_Å": "-0.69 0.54 -0.23", "from_the_nearest_atom_with_the_most_spin_Å": 1.91, "neighbours": "1 N at 1.39 Å, 2 Ga at 1.86 to 2.03 Å and 1 Fe at 1.91 Å", "spin_on_each_atom": {"HSE06": -0.137, "DD-PBE0": -0.101, "r²SCAN": -0.068, "PBEsol": -0.018, "PBEsol on the mesh": -0.018}, "spin_in_its_sphere_in_HSE06": {"s": -0.002, "p": -0.106}, "isotropic_a_MHz": {"HSE06": 0.23, "DD-PBE0": 0.83, "r²SCAN": 0.68, "PBEsol": 1.91, "PBEsol on the mesh": 1.91}, "core's_part_of_a_in_HSE06_MHz": 2.84, "axial_b_MHz": {"HSE06": -3.0, "DD-PBE0": -2.45, "r²SCAN": -2.05, "PBEsol": -1.41, "PBEsol on the mesh": -1.4}, "principal_values_in_HSE06_MHz": [-5.77, 3.4, 3.06], "axis_of_b_in_HSE06": "0.12 0.75 -0.65", "quadrupole_coupling_eQVzz/h_MHz": {"HSE06": -3.68, "DD-PBE0": -3.6, "r²SCAN": -3.55, "PBEsol": -3.2, "PBEsol on the mesh": -3.2}, "η_in_HSE06": 0.73}, {"nucleus": "⁶⁹Ga", "count": 2, "place_Å": "1.80 1.74 0.66", "from_the_nearest_atom_with_the_most_spin_Å": 3.35, "neighbours": "4 N at 1.86 to 1.94 Å", "spin_on_each_atom": {"HSE06": 0.001, "DD-PBE0": 0.003, "r²SCAN": 0.004, "PBEsol": 0.007, "PBEsol on the mesh": 0.007}, "spin_in_its_sphere_in_HSE06": {"s": 0.003, "p": 0.003, "d": -0.002}, "isotropic_a_MHz": {"HSE06": 17.6, "DD-PBE0": 19.3, "r²SCAN": 23.1, "PBEsol": 28.7, "PBEsol on the mesh": 28.2}, "axial_b_MHz": {"HSE06": 1.13, "DD-PBE0": 1.17, "r²SCAN": 1.31, "PBEsol": 1.57, "PBEsol on the mesh": 1.57}, "principal_values_in_HSE06_MHz": [19.8, 17.0, 15.9], "axis_of_b_in_HSE06": "0.77 0.63 0.06", "quadrupole_coupling_eQVzz/h_MHz": {"HSE06": -14.8, "DD-PBE0": -14.5, "r²SCAN": -13.9, "PBEsol": -13.5, "PBEsol on the mesh": -13.5}, "η_in_HSE06": 0.44}, {"nucleus": "⁶⁹Ga", "count": 1, "place_Å": "0.00 0.72 -2.14", "from_the_nearest_atom_with_the_most_spin_Å": 3.17, "neighbours": "5 N at 1.92 to 2.03 Å", "spin_on_each_atom": {"HSE06": 0.004, "DD-PBE0": 0.004, "r²SCAN": 0.004, "PBEsol": 0.004, "PBEsol on the mesh": 0.004}, "spin_in_its_sphere_in_HSE06": {"s": 0.003, "p": 0.005, "d": -0.003}, "isotropic_a_MHz": {"HSE06": 14.6, "DD-PBE0": 11.8, "r²SCAN": 8.61, "PBEsol": 0.02, "PBEsol on the mesh": 0.81}, "axial_b_MHz": {"HSE06": 0.97, "DD-PBE0": 0.93, "r²SCAN": 0.9, "PBEsol": 0.88, "PBEsol on the mesh": 0.87}, "principal_values_in_HSE06_MHz": [16.5, 14.5, 12.7], "quadrupole_coupling_eQVzz/h_MHz": {"HSE06": 28.8, "DD-PBE0": 28.7, "r²SCAN": 28.7, "PBEsol": 28.3, "PBEsol on the mesh": 28.3}, "η_in_HSE06": 0.15}, {"nucleus": "⁶⁹Ga", "count": 2, "place_Å": "1.60 -1.99 -1.98", "from_the_nearest_atom_with_the_most_spin_Å": 3.06, "neighbours": "4 N at 1.92 to 1.96 Å", "spin_on_each_atom": {"HSE06": 0.006, "DD-PBE0": 0.006, "r²SCAN": 0.006, "PBEsol": 0.008, "PBEsol on the mesh": 0.008}, "spin_in_its_sphere_in_HSE06": {"s": 0.001, "p": 0.002, "d": 0.002}, "isotropic_a_MHz": {"HSE06": 7.77, "DD-PBE0": 8.21, "r²SCAN": 8.9, "PBEsol": 11.1, "PBEsol on the mesh": 11.4}, "axial_b_MHz": {"HSE06": 0.87, "DD-PBE0": 0.88, "r²SCAN": 0.87, "PBEsol": 0.97, "PBEsol on the mesh": 0.96}, "principal_values_in_HSE06_MHz": [9.51, 7.34, 6.47], "axis_of_b_in_HSE06": "-0.22 0.15 0.96", "quadrupole_coupling_eQVzz/h_MHz": {"HSE06": -11.4, "DD-PBE0": -11.2, "r²SCAN": -10.8, "PBEsol": -10.5, "PBEsol on the mesh": -10.5}, "η_in_HSE06": 0.38}, {"nucleus": "⁶⁹Ga", "count": 2, "place_Å": "1.61 -3.84 0.59", "from_the_nearest_atom_with_the_most_spin_Å": 3.19, "neighbours": "4 N at 1.89 to 1.96 Å", "spin_on_each_atom": {"HSE06": 0.005, "DD-PBE0": 0.006, "r²SCAN": 0.007, "PBEsol": 0.009, "PBEsol on the mesh": 0.009}, "spin_in_its_sphere_in_HSE06": {"s": 0.001, "p": 0.001, "d": 0.002}, "isotropic_a_MHz": {"HSE06": 8.28, "DD-PBE0": 9.41, "r²SCAN": 11.3, "PBEsol": 14.2, "PBEsol on the mesh": 13.4}, "axial_b_MHz": {"HSE06": -0.5, "DD-PBE0": -0.53, "r²SCAN": -0.55, "PBEsol": -0.66, "PBEsol on the mesh": -0.67}, "principal_values_in_HSE06_MHz": [9.24, 8.32, 7.28], "quadrupole_coupling_eQVzz/h_MHz": {"HSE06": -14.6, "DD-PBE0": -14.4, "r²SCAN": -13.8, "PBEsol": -13.2, "PBEsol on the mesh": -13.3}, "η_in_HSE06": 0.1}, {"nucleus": "⁶⁹Ga", "count": 2, "place_Å": "1.57 -1.98 3.16", "from_the_nearest_atom_with_the_most_spin_Å": 3.24, "neighbours": "4 N at 1.91 to 1.98 Å", "spin_on_each_atom": {"HSE06": 0.005, "DD-PBE0": 0.005, "r²SCAN": 0.005, "PBEsol": 0.007, "PBEsol on the mesh": 0.007}, "spin_in_its_sphere_in_HSE06": {"s": 0.001, "p": 0.002, "d": 0.001}, "isotropic_a_MHz": {"HSE06": 6.93, "DD-PBE0": 7.65, "r²SCAN": 7.21, "PBEsol": 8.88, "PBEsol on the mesh": 9.46}, "axial_b_MHz": {"HSE06": 0.71, "DD-PBE0": 0.74, "r²SCAN": 0.74, "PBEsol": 0.89, "PBEsol on the mesh": 0.88}, "principal_values_in_HSE06_MHz": [8.36, 6.78, 5.66], "axis_of_b_in_HSE06": "0.75 -0.50 0.44", "quadrupole_coupling_eQVzz/h_MHz": {"HSE06": -13.5, "DD-PBE0": -13.2, "r²SCAN": -12.9, "PBEsol": -12.1, "PBEsol on the mesh": -12.1}, "η_in_HSE06": 0.46}, {"nucleus": "¹⁴N", "count": 1, "place_Å": "0.00 -1.07 2.57", "from_the_nearest_atom_with_the_most_spin_Å": 2.1, "neighbours": "3 Ga at 1.91 Å and 1 Fe at 2.10 Å", "spin_on_each_atom": {"HSE06": 0.065, "DD-PBE0": 0.073, "r²SCAN": 0.082, "PBEsol": 0.102, "PBEsol on the mesh": 0.101}, "spin_in_its_sphere_in_HSE06": {"s": 0.006, "p": 0.031}, "isotropic_a_MHz": {"HSE06": 6.13, "DD-PBE0": 6.34, "r²SCAN": 8.02, "PBEsol": 6.79, "PBEsol on the mesh": 6.79}, "core's_part_of_a_in_HSE06_MHz": -0.75, "axial_b_MHz": {"HSE06": 0.84, "DD-PBE0": 0.89, "r²SCAN": 1.02, "PBEsol": 1.08, "PBEsol on the mesh": 1.06}, "principal_values_in_HSE06_MHz": [7.81, 5.5, 5.08], "axis_of_b_in_HSE06": "0.00 0.04 1.00", "quadrupole_coupling_eQVzz/h_MHz": {"HSE06": -1.21, "DD-PBE0": -1.17, "r²SCAN": -1.11, "PBEsol": -0.95, "PBEsol on the mesh": -0.94}, "η_in_HSE06": 0.05}], "agreement_between_methods": {"about": "Each is against HSE06. The overlap is 1 − Σ|s − s′|/Σ(|s| + |s′|) over all atoms, and is 1 where their spins are the same. The counts and the mean are over the shells above that have a principal value of 5 MHz or more in HSE06, and the mean is of the changes' sizes, in the principal value whose axis lies nearest to that of HSE06's largest.", "DD-PBE0": {"overlap_of_the_atoms'_spins": 0.97, "shells_with_the_same_sign_of_a": "8 of 8", "same_strongest_shell": true, "mean_change_in_the_largest_principal_value_percent": 11}, "r²SCAN": {"overlap_of_the_atoms'_spins": 0.94, "shells_with_the_same_sign_of_a": "8 of 8", "same_strongest_shell": false, "mean_change_in_the_largest_principal_value_percent": 26}, "PBEsol": {"overlap_of_the_atoms'_spins": 0.88, "shells_with_the_same_sign_of_a": "8 of 8", "same_strongest_shell": false, "mean_change_in_the_largest_principal_value_percent": 49}}, "host_crystal": {"space_group": "P6_3mc", "primitive_cell_Å": ["3.1839 0.0000 0.0000", "-1.5920 2.7574 0.0000", "0.0000 0.0000 5.1846"], "supercell_matrix": [[3, -1, 1], [-2, -3, 2], [1, -2, -2]], "nearest_image_Å": 12.6}, "run_times": ["a rough start in PBEsol or PBEsol+U, an HSE06 relaxation, and the couplings in HSE06 and then in the three other methods, and in PBEsol on a mesh, in VASP (157 atoms): 36,607 s on 32 vCPUs (AMD EPYC)."]}